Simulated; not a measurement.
{"series": "ZrO2 with 1 Ba on cation sites and 1 anion vacancy, in a cell of 32 formula units, as a (111) film", "what_changes": "the strain", "about": "These values are gathered from the members' own records, and the series may have further members that aren't given here. A pair of members is compared in the methods that have both. The methods disagree on it if two put it in opposite orders, each by more than any stated margin, and it's otherwise too close to tell if one is within that margin. Signs are counted likewise. A percentage is null where the mean size is within the margin. Agreement between methods doesn't show that they're right.", "quantities": [{"quantity": "the monoclinic (P2₁/c) phase's energy over that of the polar phase in the film's named orientation, in meV per formula unit"}, {"quantity": "the tetragonal (P4₂/nmc) phase's energy over that of the polar phase in the film's named orientation, in meV per formula unit"}, {"quantity": "the best-oriented polar phase's energy over that of the polar phase in the film's named orientation, in meV per formula unit"}, {"quantity": "the polar phase's gap, in eV", "methods_and_checks": ["DFT, from structures that the learned potential PET-MAD proposed. Each semilocal functional has its own relaxations, and any other method is a single point on those of r²SCAN+rVV10. A film is a bulk cell, strained from its own composition's stress-free polar phase. The gap counts a defect's level. The nearest checks against measurements follow. The HSE06 gap, against a film of Hf0.5Zr0.5O2: 6% too high on 1 value (mark 10%). This met our marks."], "agreement": {"margin": 0.03, "all methods": {"on_each_pair's_order": {"agree": 1, "disagree": 0, "too_close_to_tell": 20}}}}, {"quantity": "the barrier to uniform reversal across the cation planes, in meV per formula unit"}, {"quantity": "the barrier on the lowest free path found, in meV per formula unit"}, {"quantity": "the polarisation that reverses across the cation planes, in μC/cm²", "methods_and_checks": ["DFT, from structures that the learned potential PET-MAD proposed. Each semilocal functional has its own relaxations, and any other method is a single point on those of r²SCAN+rVV10. A film is a bulk cell, strained from its own composition's stress-free polar phase. The nearest checks against measurements follow, for r²SCAN+rVV10. The polarisation by the tetragonal route, against spontaneous ones inferred from Y-doped HfO2 films: 12% off on 3 values (mark 20%). This met our marks. That polarisation, against √3 times the remanent one of (111) HfO2 films with Ce, Y or Zr: 2.1 times as large on 5 values (mark 20%); the changes are 46% off; 2 of 2 go the right way. This missed our marks. A remanent value counts only the part of a film that is polar and switches."], "agreement": {"margin": 0.3, "all methods": {"on_each_pair's_order": {"agree": 21, "disagree": 0}}}}]}